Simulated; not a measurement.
{"formula": "YScAl", "space_group": "I4mm", "property": "relaxed structure and formation energy", "method": {"name": "r²SCAN", "program": "dft", "known_error": "On alloys and other crystals with few anions or none in our tests, it missed measured formation enthalpies by 0.05 eV per atom and volumes by 1.5% on average. Its competing phases and elements may have used any of our builds. Put on one zero, their energies agreed within 0.13 meV per atom in nine of ten, but about one magnetic run in fifty ended in another state."}, "notes": ["DFT took every step of the relaxation. No distortion of lower symmetry was looked for, except any that an order of spins or orbitals brings, so the crystal may be unstable against one.", "The hull is built from a list of measured and predicted phases of these elements, in the same method. Most of those were relaxed by a learned potential and then loosely by DFT, which in a few left the potential's cell as it was.", "In our tests the cohesive energies of 22 transition metals missed by 0.4 eV per atom on average, and a compound carries its elements' errors in proportion.", "The states at the Fermi level are averaged over about 0.1 eV.", "The formation energy is relative to hcp Y (ferromagnetic in r²SCAN, unlike the real metal; the moments lower that metal by about 40 meV per Y atom), hcp Sc (ferromagnetic in r²SCAN, unlike the real metal; the moments lower that metal by about 40 meV per Sc atom) and fcc Al."], "structure": {"cell": {"a": 3.322, "c": 13.085}, "sites": [["Y", "2a", 0, 0, 0], ["Sc", "2a", 0, 0, 0.2991], ["Al", "2a", 0, 0, 0.6599]], "relaxed_in": "r²SCAN", "before_relaxation": {"source": "a calculated one from the Alexandria database", "space_group": "I4mm", "cell": {"a": 3.326, "c": 13.005}, "sites": [["Y", "2a", 0, 0, 0], ["Sc", "2a", 0, 0, 0.3022], ["Al", "2a", 0, 0, 0.6615]]}}, "values": {"formation_energy_eV_per_atom": -0.271, "energy_above_hull_meV_per_atom": 84, "cohesive_energy_eV_per_atom": 4.18, "band_gap_eV": 0.0, "states_at_fermi_level_per_eV_per_atom": 0.77, "unenhanced_sommerfeld_coefficient_mJ_per_K2_per_mol_of_atoms": 1.83, "density_g_per_cm3": 3.7, "volume_Å3_per_atom": 24.06, "magnetic_order": "none", "dimensions_of_bonding": 3, "is_polar": true, "nearest_neighbours_Å": {"Sc–Al": 2.97, "Y–Al": 3.15}, "neighbours": {"Y": "4 Al at 3.15 Å, 4 Y at 3.32 Å and 4 Sc at 3.52 Å", "Sc": "4 Al at 2.97 Å, 4 Sc at 3.32 Å and 4 Y at 3.52 Å", "Al": "4 Sc at 2.97 Å and 4 Y at 3.15 Å"}, "shortest_distances_of_other_pairs_Å": {"Al–Al": 3.32}, "lowest_mixture_of_other_formulas": [{"formula": "Sc2Al", "space_group": "P6_3/mmc", "share_of_atoms": 0.5, "formation_energy_eV_per_atom": -0.376, "structure_is_from": "the Materials Project"}, {"formula": "Y2Al", "space_group": "Pnma", "share_of_atoms": 0.5, "formation_energy_eV_per_atom": -0.336, "structure_is_from": "the Materials Project"}], "energy_above_that_mixture_meV_per_atom": 84, "lower_form_from_a_second_start": {"space_group": "I4mm", "cell": {"a": 3.533, "c": 11.599}, "sites": [["Y", "2a", 0, 0, 0], ["Sc", "2a", 0, 0, 0.3026], ["Al", "2a", 0, 0, 0.6674]]}}, "notes_on_the_results": {"notes": ["Started from a learned potential's guess instead, DFT relaxes the crystal into another form, with space group I4mm and 24.14 Å³ per atom, which is 19 meV per atom lower. That form is antiferromagnetic, with moments of up to 0.41 μB within atomic spheres.", "Neighbours in that form: Y has 4 Al at 3.16 Å, 5 Sc (4 at 3.39 and 1 at 3.51 Å) and 4 Y at 3.53 Å. Sc has 4 Al at 2.95 Å, 5 Y (4 at 3.39 and 1 at 3.51 Å) and 4 Sc at 3.53 Å. Al has 4 Sc at 2.95 Å and 4 Y at 3.16 Å. The shortest Al–Al distance is 3.53 Å.", "The other values and the later notes are of the crystal, and not of that form.", "Another structure of this formula, one from Alexandria in space group Cmcm, lies 47 meV per atom below the crystal. That structure has a formation energy of −0.318 eV per atom and 24.0 Å³ per atom, and is listed with 6 atoms in its primitive cell. On its own mesh of k-points, that structure's gap is zero in r²SCAN.", "No lower state came from starting with parallel or opposed spins."]}, "run_times": {"relaxation_and_ground_state": ["The learned potential PET-MAD, first guess at the structure, which DFT may not use (3 atoms): 13 s on 4 vCPUs (AMD EPYC).", "r²SCAN single point, 22 runs: from 5 s (3 atoms, 576 k-points, light settings) to 48 s (6 atoms, 288 k-points, spin-polarised, light settings) on 4 vCPUs (Intel Xeon), summing to 5.7 min.", "r²SCAN single point, 3 runs (6 atoms, spin-polarised): from 10 s to 16 s (both of those: 400 k-points, light settings) on 16 vCPUs (Intel Xeon), summing to 39 s.", "r²SCAN relaxation, 3 runs (3 atoms): from 7 s (243 k-points, 4 steps) to 21 s (512 k-points, spin-polarised, 6 steps) on 4 vCPUs (Intel Xeon), summing to 46 s.", "r²SCAN relaxation, 4 runs: from 11 s (3 atoms, 3,087 k-points, 4 steps) to 29 s (3 atoms, 3,087 k-points, spin-polarised, 5 steps) on 16 vCPUs (Intel Xeon), summing to 82 s.", "r²SCAN single point with band energies (3 atoms, 576 k-points, bands at 283 k-points): 13 s on 4 vCPUs (Intel Xeon).", "Together these used 60 vCPU-minutes."]}}